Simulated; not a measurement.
{"formula": "Pb5Ga3F19", "space_group": "I4cm", "property": "electric field gradients and quadrupole couplings", "method": {"name": "r²SCAN", "program": "dft", "known_error": "In our tests on 74 crystals, 83 quadrupole couplings of various elements lay typically 10% from the measured ones, and within 25% four times in five, though small ones can be far off."}, "notes": ["The gradients are for atoms at rest. Vzz is the tensor's principal value of largest size. A coupling is the size of eQVzz/h, for the isotope's tabulated quadrupole moment Q (Stone, IAEA, INDC(NDS)-0833, 2021). A site's number counts its element's sites in the structure's order.", "Spin–orbit coupling is left out, which can move the gradients at and beside Pb. In our tests it moved some heavy elements' by next to nothing, and Bi's in Bi₂Se₃ by over half.", "We haven't compared a gradient at Pb1 and Pb2 with measurement, so the known error doesn't cover it.", "The remaining notes are on the crystal's structure and ground state.", "Without spin–orbit coupling, the gap in r²SCAN of a halide of Tl or Pb is typically about 10% too narrow.", "With spin–orbit coupling a gap in r²SCAN is usually too narrow, so it needn't be nearer the real one than the gap without."], "caution": "The crystal's structure or ground state is in some doubt; see the notes after the results.", "structure": {"cell": {"a": 14.256, "c": 7.688}, "sites": [["Pb", "4b", 0.5, 0, 0], ["Pb", "16d", 0.0742, 0.2237, 0.1002], ["Ga", "4a", 0, 0, 0.4361], ["Ga", "8c", 0.1601, 0.6601, 0.1503], ["F", "4a", 0, 0, 0.1902], ["F", "8c", 0.0748, 0.5748, 0.2502], ["F", "8c", 0.1185, 0.6185, 0.6112], ["F", "8c", 0.2459, 0.7459, 0.0623], ["F", "16d", 0.054, 0.1195, 0.4466], ["F", "16d", 0.0612, 0.3101, 0.4907], ["F", "16d", 0.1099, 0.2453, 0.7996]], "relaxed_in": "r²SCAN", "starting_structure": "a calculated one from the Materials Project"}, "values": {"sites": {"Pb1": {"Vzz_1e21_V_per_m2": 13.1, "asymmetry": 0.31}, "Pb2": {"Vzz_1e21_V_per_m2": -14.8, "asymmetry": 0.46}, "Ga1": {"Vzz_1e21_V_per_m2": 5.74, "asymmetry": 0.0, "Vzz_axis": "along c (towards a neighbouring F)", "isotope": "69Ga", "quadrupole_coupling_size_MHz": 23.7, "highest_NQR_line_MHz": 11.9}, "Ga2": {"Vzz_1e21_V_per_m2": -2.29, "asymmetry": 0.77, "Vzz_axis": "towards a neighbouring F", "isotope": "69Ga", "quadrupole_coupling_size_MHz": 9.47, "highest_NQR_line_MHz": 5.18}, "F1": {"Vzz_1e21_V_per_m2": 13.3, "asymmetry": 0.0}, "F2": {"Vzz_1e21_V_per_m2": 8.58, "asymmetry": 0.52}, "F3": {"Vzz_1e21_V_per_m2": -5.04, "asymmetry": 0.79}, "F4": {"Vzz_1e21_V_per_m2": 8.63, "asymmetry": 0.48}, "F5": {"Vzz_1e21_V_per_m2": 7.2, "asymmetry": 0.29}, "F6": {"Vzz_1e21_V_per_m2": 7.84, "asymmetry": 0.33}, "F7": {"Vzz_1e21_V_per_m2": 9.81, "asymmetry": 0.29}}}, "ground_state": {"method": "r²SCAN", "program": "dft", "energy_above_hull_meV_per_atom": 0, "magnetic_order": "none"}, "notes_on_the_results": {"notes": ["By Löwdin's projections, Ga1's p orbital along the axis of Vzz holds 0.37 electrons, and the two across it 0.39 each on average; Ga2's p orbital along the axis of Vzz holds 0.39 electrons, and the two across it 0.38 each on average. These counts move charge from anions to cations, so they compare only between sites with like neighbours, and to about 0.03 electron. In our tests an imbalance of under 0.2 electron followed the gradient poorly.", "The remaining notes are on the crystal's structure and ground state.", "The ground state's band edges weren't searched for again with spin–orbit coupling, so its gap with that may be too wide."]}, "run_times": {"this_property": ["r²SCAN single point with electric field gradients (54 atoms, 48 k-points): 19 s on 16 vCPUs (AMD EPYC).", "r²SCAN single point (54 atoms, 48 k-points): 64 s on 16 vCPUs (Intel Xeon).", "Together these used 22 vCPU-minutes."]}}